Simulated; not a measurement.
{"formula": "ZrOsP", "space_group": "Pnma", "property": "Bader charges", "method": {"name": "r²SCAN, with Bader's analysis of the density", "program": "our DFT code", "known_error": "In our tests on over 100 crystals, our DFT code's and VASP's mean charges of an element differed by 0.01 e in the median, and by about 0.3 e at most, in perchlorates, where our DFT code's match a calculation with all the electrons."}, "notes": ["A Bader charge is not an oxidation state: in a salt it's usually smaller, and in an alloy it also counts how the atoms share the space.", "Our own script averages the atoms' charges, and gives any maximum of the density on a bond between two like atoms of a non-metal or metalloid to those atoms.", "Electrons between the atoms, as in an electride, count as an atom's unless the density has a maximum there.", "The values leave out spin–orbit coupling."], "values": {"mean_charges_e": {"Zr": 1.64, "Os": -0.77, "P": -0.88}, "mean_basin_volumes_Å3": {"Zr": 12.7, "Os": 18.3, "P": 15.1}}, "structure": {"cell": {"a": 6.457, "b": 3.913, "c": 7.3}, "sites": [["Zr", "4c", 0.0195, 0.25, 0.1789], ["Os", "4c", 0.1522, 0.25, 0.561], ["P", "4c", 0.2781, 0.25, 0.8777]], "relaxed_in": "r²SCAN", "starting_structure": "a calculated one from the Materials Project"}, "ground_state": {"method": "r²SCAN", "program": "our DFT code", "energy_above_hull_meV_per_atom": 11, "magnetic_order": "none"}, "notes_on_the_results": {"notes": ["The remaining notes are on the crystal's structure and ground state.", "An estimate puts this formula's other structure higher. It rests on a stored DFT result in VASP's r²SCAN, shifted by a fit to the scale of our DFT code's r²SCAN. Only the shift depends on a structure that a learned potential relaxed."]}, "run_times": {"this_property": ["Our DFT code, r²SCAN single point with Bader charges (12 atoms, 480 k-points): 72 s on 4 vCPUs (Intel Xeon)."]}}